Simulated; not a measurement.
{"formula": "TaO2Br", "space_group": "Cmcm", "property": "orbital make-up of the electronic states", "method": {"name": "r²SCAN+rVV10, with Löwdin's projections of the states", "program": "our DFT code", "known_error": "In our tests on 61 crystals, our DFT code and VASP agreed within 0.05 eV on a centre and 1 point on a share nine times in ten, but another choice of orbitals often changes a share by 10 to 60% of itself, and typically moves a centre by 0.1 eV, or by 0.3 for an early metal's d and 0.7 for a metal's p."}, "notes": ["Our DFT code projects the states on free atoms' orbitals, made orthogonal by Löwdin's method, and our own script averages over energy, so counts and shares are approximate.", "A shell's centre is the mean energy of the middle 80% of its filled states, over all its element's atoms, and its marks are the means around their 10% and 90% points. Its count includes its share of the bonds, so a formally empty shell has one too.", "What a shell has below the lowest energy that is counted, as in the 2s bands of N, O and F, is left out, so its count can be short.", "Energies are from the valence-band top, and states are counted down to −12 eV. A shell may have gaps between its marks, so its centre is a mean and needn't be a level. Weight in a distant band can pull a mark far out, and the centre too.", "The shares of the highest filled and the lowest empty state are means over any states that are degenerate with them. Those within 0.3 eV can differ, since a flatter band nearby can outweigh that state.", "The rest of the states lies in shells that aren't named, such as most elements' outer s, or in no orbital, as between the atoms. Most metals' empty p shells aren't projected on, so their neighbours' counts and shares take in part of that weight.", "These states are calculated without spin–orbit coupling, which would split Br 4p and Ta 5d.", "The remaining notes are on the crystal's structure and ground state.", "The gap in r²SCAN+rVV10 is typically 20 to 30% too narrow, by our tests."], "structure": {"cell": {"a": 3.818, "b": 19.375, "c": 3.698}, "sites": [["Ta", "4c", 0, 0.0733, 0.25], ["O", "4c", 0, 0.5825, 0.25], ["O", "4c", 0, 0.967, 0.25], ["Br", "4c", 0, 0.821, 0.25]], "relaxed_in": "r²SCAN+rVV10", "starting_structure": "a calculated one from the Open Quantum Materials Database"}, "values": {"filled_shells": {"Ta 5d": {"electrons_per_atom": 2.4, "centre_eV": -4.49, "lower_mark_eV": -6.8, "upper_mark_eV": -2.0}, "O 2p": {"electrons_per_atom": 4.8, "centre_eV": -3.76, "lower_mark_eV": -6.5, "upper_mark_eV": -1.5}, "Br 4p": {"electrons_per_atom": 5.3, "centre_eV": -1.51, "lower_mark_eV": -3.4, "upper_mark_eV": -0.4}}, "shares_within_0.3_eV_of_the_valence_band_top_percent": {"Br 4p": 89, "O 2p": 7, "Ta 5d": 4, "the rest": 1}, "shares_within_0.3_eV_of_the_conduction_band_bottom_percent": {"Ta 5d": 96, "O 2p": 3, "Br 4p": 1}, "shares_of_the_highest_filled_state_percent": {"Br 4p": 91, "O 2p": 6, "Ta 5d": 2}, "shares_of_the_lowest_empty_state_percent": {"Ta 5d": 100}}, "ground_state": {"method": "r²SCAN+rVV10", "program": "our DFT code", "energy_above_hull_meV_per_atom": 0, "magnetic_order": "none"}, "run_times": {"this_property": ["Our DFT code, r²SCAN+rVV10 single point with density of states (8 atoms, 7×7×7 k-mesh, 15×15×15 k-mesh for the density of states): 28 s on 16 vCPUs (Intel Xeon)."]}}